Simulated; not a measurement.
{"formula": "Bi2Se3", "space_group": "R-3c", "property": "electric field gradients and quadrupole couplings", "method": {"name": "r²SCAN+rVV10", "program": "dft", "known_error": "In our tests on 74 crystals, 83 quadrupole couplings of various elements lay typically 10% from the measured ones, and within 25% four times in five, though small ones can be far off."}, "notes": ["The gradients are for atoms at rest. Vzz is the tensor's principal value of largest size. A coupling is the size of eQVzz/h, for the isotope's tabulated quadrupole moment Q (Stone, IAEA, INDC(NDS)-0833, 2021, and for Bi arXiv:2503.19488). The gradients are calculated with harder PAW data than usual, which can change the gradients at elements other than Bi by about a tenth.", "Spin–orbit coupling is left out, which can move the gradients at and beside Bi. In our tests it moved some heavy elements' by next to nothing, and Bi's in Bi₂Se₃ by over half.", "The remaining notes are on the crystal's structure and ground state.", "The ground state's two gaps alone don't show whether spin–orbit coupling has inverted the bands.", "Without spin–orbit coupling, the gap in r²SCAN+rVV10 of a compound of Pb, Bi or Po can be far wider than the real one, as it is in PbTe and Bi₂Te₃.", "With spin–orbit coupling a gap in r²SCAN+rVV10 is usually too narrow, unless the bands are inverted, so it needn't be nearer the real one than the gap without."], "values": {"sites": {"Bi": {"Vzz_1e21_V_per_m2": -0.26, "asymmetry": 0.0, "Vzz_axis": "along c", "isotope": "209Bi", "quadrupole_coupling_size_MHz": 2.64, "highest_NQR_line_MHz": 0.439}, "Se": {"Vzz_1e21_V_per_m2": -15.1, "asymmetry": 0.16}}}, "structure": {"cell": {"a": 7.387, "c": 19.641}, "sites": [["Bi", "12c", 0, 0, 0.1515], ["Se", "18e", 0.2985, 0, 0.25]], "relaxed_in": "r²SCAN+rVV10", "starting_structure": "a calculated one from the Alexandria database"}, "ground_state": {"method": "r²SCAN+rVV10", "program": "dft", "energy_above_hull_meV_per_atom": 76, "magnetic_order": "none"}, "notes_on_the_results": {"notes": ["By Löwdin's projections, Bi's p orbital along the axis of Vzz holds 0.75 electrons, and the two across it 0.75 each on average. These counts move charge from anions to cations, so they compare only between sites with like neighbours, and to about 0.03 electron. In our tests an imbalance of under 0.2 electron followed the gradient poorly.", "The remaining notes are on the crystal's structure and ground state.", "The crystal lies 76 meV per atom above another structure of this formula, a measured one (COD 9011965) in space group R-3m."]}, "run_times": {"this_property": ["r²SCAN+rVV10 single point with electric field gradients (10 atoms, 5×5×5 k-mesh, 800 eV cutoff): 40 s on 4 vCPUs (AMD EPYC).", "r²SCAN+rVV10 single point (10 atoms, 5×5×5 k-mesh): 19 s on 4 vCPUs (AMD EPYC).", "Together these used 3.9 vCPU-minutes."]}}